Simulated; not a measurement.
{"formula": "NiInHfTe3", "space_group": "P2_1/m", "property": "Bader charges", "method": {"name": "r²SCAN+rVV10, with Bader's analysis of the density", "program": "our DFT code", "known_error": "In our tests on over 100 crystals, our DFT code's and VASP's mean charges of an element differed by 0.01 e in the median, and by about 0.3 e at most, in perchlorates, where our DFT code's match a calculation with all the electrons."}, "notes": ["Sites are numbered by element in the order of the structure's list, and are given only where an element's atoms differ by 0.05 e or more.", "A Bader charge is not an oxidation state: in a salt it's usually smaller, and in an alloy it also counts how the atoms share the space.", "Our own script averages the atoms' charges, and gives any maximum of the density on a bond between two like atoms of a non-metal or metalloid to those atoms.", "Electrons between the atoms, as in an electride, count as an atom's unless the density has a maximum there.", "The values leave out spin–orbit coupling."], "structure": {"cell": {"a": 9.038, "b": 3.922, "c": 9.816, "beta": 111.5}, "sites": [["Ni", "2e", 0.0901, 0.25, 0.1054], ["In", "2e", 0.232, 0.25, 0.7503], ["Hf", "2e", 0.7047, 0.25, 0.6765], ["Te", "2e", 0.0873, 0.25, 0.3644], ["Te", "2e", 0.5447, 0.25, 0.3522], ["Te", "2e", 0.788, 0.25, 0.9805]], "relaxed_in": "r²SCAN+rVV10", "starting_structure": "a calculated one from the Alexandria database"}, "values": {"mean_charges_e": {"Ni": -0.06, "In": 0.61, "Hf": 1.73, "Te": -0.76}, "charges_of_unlike_sites_e": {"Te1": -0.8, "Te2": -0.96, "Te3": -0.52}, "mean_basin_volumes_Å3": {"Ni": 14.4, "In": 27.5, "Hf": 14.7, "Te": 35.1}}, "ground_state": {"method": "r²SCAN+rVV10", "program": "our DFT code", "energy_above_hull_meV_per_atom": 143, "magnetic_order": "none"}, "run_times": {"this_property": ["Our DFT code, r²SCAN+rVV10 single point with Bader charges (12 atoms, 280 k-points): 37 s on 16 vCPUs (Intel Xeon)."]}}